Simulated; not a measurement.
{"formula": "RuW2Se4", "space_group": "P-1", "property": "band gap", "method": {"name": "HSE06, without phonons or spin–orbit coupling, but for the values that name the coupling", "program": "dft", "known_error": "In our tests on 13 compounds of Ru, Rh or Os without moments, to which it gave under 2.3 eV, HSE06's gap was always wider than the measured one, by 0.35 eV on average."}, "notes": ["HSE06's band edges were sought on its k-mesh, at points where the ground state's bands lie at or near their edges, and where its own levels pointed to a narrower gap. So a place that symmetry doesn't fix is usually taken from those bands, and is only rough.", "The change that spin–orbit coupling makes to the gap is from HSE06 made self-consistent with it.", "Coordinates of k are in the reciprocal axes of the conventional cell."], "structure": {"cell": {"a": 6.695, "b": 6.688, "c": 6.844, "alpha": 94.29, "beta": 92.15, "gamma": 94.02}, "sites": [["Ru", "2i", 0.0899, 0.4492, 0.2634], ["W", "2i", 0.0418, 0.2358, 0.9101], ["W", "2i", 0.2633, 0.5847, 0.9485], ["Se", "2i", 0.1276, 0.8717, 0.7701], ["Se", "2i", 0.217, 0.3774, 0.6194], ["Se", "2i", 0.2881, 0.7789, 0.2833], ["Se", "2i", 0.3703, 0.2677, 0.1213]], "relaxed_in": "r²SCAN", "starting_structure": "a guess, made by putting other elements into another crystal's structure, and relaxing or resizing it with learned potentials"}, "values": {"band_gap_eV": 1.05, "gap_type": "indirect", "valence_top_at": "near k = (0.1, 0.08, 0.14)", "conduction_bottom_at": "Γ", "least_direct_gap_eV": 1.1, "least_direct_gap_at": "Γ", "band_gap_with_spin_orbit_eV": 1.02, "gap_type_with_spin_orbit": "direct, or nearly so", "least_direct_gap_with_spin_orbit_eV": 1.02}, "ground_state": {"method": "r²SCAN", "program": "dft", "energy_above_hull_meV_per_atom": 0, "band_gap_eV": 0.63, "band_gap_with_spin_orbit_eV": 0.62, "magnetic_order": "none"}, "notes_on_the_results": {"notes": ["At their nearest, the two edges' k-points lie 0.19 Å⁻¹ apart."]}, "run_times": {"this_property": ["HSE06 single point with band energies, 2 runs (14 atoms): 17 s (16 k-points, bands at 1 k-point) and 42 s (48 k-points, bands at 7 k-points) on 16 vCPUs (AMD EPYC).", "HSE06 single point (14 atoms, 48 k-points): 39 s on 16 vCPUs (AMD EPYC).", "HSE06+SOC single point with band energies (14 atoms, 16 k-points, bands at 1 k-point): 86 s on 32 vCPUs (AMD EPYC).", "Together these used 72 vCPU-minutes."]}}